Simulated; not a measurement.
{"formula": "InAlN2", "space_group": "Pna2_1", "property": "point defect", "of": {"defect": "C on N's site", "site": ["N", "4a", 0.1042, 0.147, 0.4061]}, "method": {"name": "HSE06 supercell at one k-point, with the atoms held where r²SCAN left them after a search in PBEsol, and corrected for its size", "program": "VASP 6.6.1, with our DFT code for the band gap and the permittivities, and pydefect 0.10.1 for the correction", "known_error": "Only two deep acceptors' levels were checked, which were 0.06 and 0.13 eV deeper than measured."}, "notes": ["VASP then ran HSE06 on six of the defect's structures and on the perfect cell, with the atoms held. Those are the states that were stable in r²SCAN or might become so, and the hybrid hasn't tested any other charge. The valence-band top is the perfect cell's highest level, moved by r²SCAN's step from its k-point to the true top, and the gap of 2.8 eV is HSE06's by our DFT code.", "Each charge's spin was chosen in PBEsol, at a k-point that splits degenerate levels, so a higher one may be the true one. Only the nearest neighbours are listed, so longer bonds may be left out.", "The remaining notes are on the crystal's structure and ground state.", "The gap in r²SCAN is typically 20 to 30% too narrow, by our tests."], "caution": "Some of these results are doubtful; see the notes after them.", "structure": {"cell": {"a": 5.714, "b": 6.646, "c": 5.359}, "sites": [["In", "4a", 0.0908, 0.1235, 0], ["Al", "4a", 0.0761, 0.6256, 0.0028], ["N", "4a", 0.0596, 0.6032, 0.3545], ["N", "4a", 0.1042, 0.147, 0.4061]], "relaxed_in": "r²SCAN", "starting_structure": "a calculated one from the Materials Project"}, "values": {"host_band_gap_eV": 2.78, "stable_charges": [3, 1, 0, -1], "further_charges_may_be_stable": true, "transition_levels": [{"charges": "+3/+1", "above_valence_band_eV": 0.54, "below_conduction_band_eV": 2.24}, {"charges": "+1/0", "above_valence_band_eV": 0.68, "below_conduction_band_eV": 2.1}, {"charges": "0/-1", "above_valence_band_eV": 1.31, "below_conduction_band_eV": 1.47}]}, "ground_state": {"method": "r²SCAN", "program": "our DFT code", "energy_above_hull_meV_per_atom": 14, "magnetic_order": "none"}, "notes_on_the_results": {"notes": ["Charges from +3 to −1 were calculated, in a supercell of 64 atoms whose images lie 10.3 Å apart. There, at one mean-value k-point, away from Γ, VASP relaxed 16 defect structures with PBEsol, and then, with r²SCAN, the best at each charge that the defect held. A relaxation stops, often at its first step in the second functional, once it is predicted to gain under 4 meV more in the first or 8 meV in the second, and that gain is counted. One that runs out of steps may have up to 50 meV left. The size correction (after Kumagai and Oba) uses a static permittivity of 9.7 to 11.2 by axis. Of two sites it is on the one that is lowest at a charge of −1, by 0.15 eV in PBEsol. Its other charges were started only there, and on another site its levels may differ.", "As the Fermi level rises through the gap, the defect's charge goes from +3 to +1, then 0, then −1. (+3/+1) lies 0.54 eV above the valence-band top and 2.24 eV below the conduction-band bottom. It takes more than one electron at once, but there the charge +2 lies 0.07 eV higher, so near that a negative U isn't shown. (+1/0) lies 0.68 eV above the valence-band top and 2.10 eV below the conduction-band bottom. (0/−1) lies 1.31 eV above the valence-band top and 1.47 eV below the conduction-band bottom.", "Counting from the valence-band top, the study from r²SCAN's energies, in the same gap, has (+3/+1) at 0.41 eV; (+1/0) at 0.83 eV; (0/−1) at 1.47 eV.", "At a charge of −1, it has 2 Al at 1.93 Å and 2 In at 2.15 Å, where N had 2 Al at 1.90 Å and 2 In at 2.18 Å. At a charge of 0, with one unpaired electron and 47% of the atoms' spin on one C, it has 2 Al at 1.97 to 2.02 Å and 2 In at 2.18 to 2.22 Å, where N had 2 Al at 1.90 Å and 2 In at 2.18 Å. At a charge of +1, with two unpaired electrons and 47% of the atoms' spin on one C, it has 2 Al at 1.99 to 2.07 Å and 2 In at 2.26 to 2.31 Å, where N had 2 Al at 1.90 Å and 2 In at 2.18 Å. At a charge of +3, it has 1 N at 1.32 Å and 2 Al at 2.02 to 2.07 Å, where N had 2 Al at 1.90 Å and 2 In at 2.18 Å (of which 2 In are now 2.58 to 2.98 Å away), and lies 0.8 Å off the site, and one N atom has moved 1.1 Å towards the defect's site.", "At a charge of +3, HSE06 leaves a force of 0.9 eV/Å, net of any in the perfect cell, on an atom, so that state might gain up to some tenths of an eV by relaxing.", "HSE06 often makes so wide a gap too narrow, by a few tenths of an eV or, in the widest, by over 2 eV, so levels may lie further from one edge or both than is given, and one just inside the true gap may be missed."]}, "run_times": {"this_property": ["Our DFT code, r²SCAN single point (16 atoms, 48 k-points): 12 s on 4 vCPUs (Intel Xeon 6975P-C).", "Our DFT code, HSE06 single point with band energies (16 atoms, 54 k-points, bands at 2 k-points): 54 s on 16 vCPUs (AMD EPYC).", "Our DFT code, r²SCAN single point with band energies (16 atoms, 108 k-points, bands at 4 k-points): 10 s on 4 vCPUs (AMD EPYC 9R45).", "Our DFT code, r²SCAN DFPT Γ-point phonons, permittivity and Born charges with their ground state (16 atoms, 72 k-points, further k-points of its own for the field's response): 5 s on one H100 GPU.", "pydefect, finite-size charge corrections, 25 runs: 2 to 5 s each on 4 vCPUs (Intel Xeon), summing to 69 s.", "Its runs, timed or not, include those on the perfect crystal, and the semilocal search for the defect's structures."]}}